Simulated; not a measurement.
{"formula": "RhPt3", "space_group": "P4/mmm", "property": "magnetic ground state among collinear orders", "method": {"name": "r²SCAN", "program": "dft", "known_error": "On metals with no moment on V to Ni or in an f shell in our tests, it told rightly whether a magnet has a net moment or is an antiferromagnet in 4 of 7, gave moments to 7 of 18 that have no magnetic order, and made weak magnets' moments several times too large. Its competing phases and elements may have used any of our builds. Put on one zero, their energies agreed within 0.13 meV per atom in nine of ten, but about one magnetic run in fifty ended in another state."}, "notes": ["The moments are spins alone, and a site's is that within a sphere whose radius is about 0.4 of its atom's shortest bond.", "A label such as Pt1 counts that element's sites, in the structure's order.", "The values with spin–orbit coupling rest on a further run, with no atom moved and the spins started along c. All the others leave it out.", "The polarisation is averaged over about 0.1 eV.", "The magnetic orders were compared without spin–orbit coupling, which is strong on Rh, and can change which is lowest.", "r²SCAN can give a metal moments that are too large, or that the real one lacks, and can choose the wrong order."], "caution": "Some of these results are doubtful; see the notes after them.", "structure": {"cell": {"a": 2.759, "c": 7.88}, "sites": [["Rh", "1a", 0, 0, 0], ["Pt", "1b", 0, 0, 0.5], ["Pt", "2h", 0.5, 0.5, 0.2428]], "relaxed_in": "r²SCAN", "starting_structure": "a calculated one from the Alexandria database"}, "values": {"magnetic_order": "ferromagnetic", "kind_of_order_is_decided_in_this_method": true, "net_moment_μB_per_formula_unit": 2.03, "magnetisation_T": 0.39, "site_moments_μB": {"Rh": 1.08, "Pt1": 0.23, "Pt2": 0.39}, "spin_polarisation_at_fermi_level_percent": 15, "with_spin_orbit": {"sizes_of_spin_moments_μB": {"Rh": 0.95, "Pt": {"from": 0.19, "to": 0.33}}, "net_spin_moment_μB_per_formula_unit": 1.75}, "without_it_on_the_same_k_points": {"sizes_of_spin_moments_μB": {"Rh": 1.09, "Pt": {"from": 0.24, "to": 0.4}}, "net_spin_moment_μB_per_formula_unit": 2.06}, "list_of_orders": [{"order": "parallel spins", "energy_meV_per_magnetic_atom": 0}, {"order": "spins opposed in all of the Pt2–Pt2 pairs at 4.06 Å (0.3 μB on Pt)", "energy_meV_per_magnetic_atom": 4.2}, {"order": "no moments", "energy_meV_per_magnetic_atom": 38}]}, "ground_state": {"method": "r²SCAN", "program": "dft", "energy_above_hull_meV_per_atom": 0}, "notes_on_the_results": {"notes": ["By their coarse meshes of k-points, the list's energies can be several meV off.", "This is the lowest state found from 15 collinear starts. The list's distances and energies, per Rh, are from rougher runs with fewer k-points, on the structure relaxed from parallel spins. With the full k-points, and relaxed only where that promised a gain, the best other state lies 12.8 meV per Rh higher."]}}